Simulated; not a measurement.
{"formula": "BaCe(CO3)2F", "space_group": "R-3m", "property": "surface energy and band edges", "of": {"face": "(0 0 0 1)", "terminations": ["F, with Ba at 0.65 Å beneath it as cut", "CO3, with Ce at 0.70 Å beneath it as cut"]}, "method": {"name": "r²SCAN+U (U = 1 eV on Ce) on a slab", "program": "dft"}, "notes": ["The cut breaks 13.4 Ba–O (2.82 Å) and 4.5 Ce–F (2.34 Å) bonds per nm², for the two new faces together.", "The slab's two sides differ, so its energy and stress are their means, and any pair of numbers is in the order of the terminations.", "In the slab, the orbitals that have a U started from the crystal's own filling. The free atoms were slightly shaken. The outer ions' other fillings weren't searched, and one may lie lower.", "The slab is bare and stoichiometric. A learned potential (PET-OMat) chose its cut and starting positions, from which r²SCAN+U relaxed it, with its middle held.", "The remaining notes are on the crystal's structure and ground state.", "In our tests on UO₂, CeO₂ and CeF₃, the gap in r²SCAN+U was about 1 to 3 eV too narrow (against the measured gaps in Chen and Kaltsoyannis, J. Phys. Chem. C 126, 11426, 2022; Lukens et al., Chemical Science, 2023; and Itoh et al., Journal of Luminescence, 2009).", "r²SCAN+U can choose the wrong magnetic order, or give one to a crystal that really has none."], "caution": "Some of these results are doubtful; see the notes after them.", "values": {"mean_surface_energy_J_per_m2": null, "ionisation_energy_eV": null, "electron_affinity_eV": null}, "structure": {"cell": {"a": 5.078, "c": 38.152}, "sites": [["Ba", "3a", 0, 0, 0], ["Ba", "3b", 0, 0, 0.5], ["Ce", "6c", 0, 0, 0.2449], ["C", "6c", 0, 0, 0.1075], ["C", "6c", 0, 0, 0.3734], ["O", "18h", 0.1459, 0.8541, 0.3727], ["O", "18h", 0.1457, 0.8543, 0.1066], ["F", "6c", 0, 0, 0.1837]], "relaxed_in": "r²SCAN+U (U = 1 eV on Ce)", "starting_structure": "a measured one from the Crystallography Open Database", "slab": {"atoms": 44, "thickness_A": 12.7, "surface_cell": {"a": 5.08, "b": 8.8, "gamma": 90.0}}}, "ground_state": {"method": "r²SCAN+U", "program": "dft", "energy_above_hull_meV_per_atom": 2, "magnetic_order": "ferromagnetic", "kind_of_order_is_decided_in_this_method": false}, "notes_on_the_results": {"notes": ["The slab, or the cell that it's set against, may not have kept the crystal's state of spins and orbitals. So its figures are unreliable, and none is given as a value.", "The remaining notes are on the crystal's structure and ground state.", "The magnetic order is undecided, since the lowest states are too close to rank with confidence."], "on_the_method": {"known_error": "None applies, since it gives no value."}}, "run_times": {"this_property": ["The learned potential PET-OMat, first guess at the structure, which DFT may not use (22 atoms): 12 s on 4 vCPUs (AMD EPYC).", "The learned potential PET-OMat, screening and relaxations of candidate slabs, 4 runs: from 2.2 min (at most 96 atoms, 1 face) to 9.8 min (at most 96 atoms, 9 faces) on 16 vCPUs (AMD EPYC), summing to 23 min.", "r²SCAN+U relaxation in a fixed cell, with its SCF unconverged, 4 runs (spin-polarised): from 24 min (66 atoms, 8 k-points, cell with vacuum) to 30 min (88 atoms, 4 k-points, cell with vacuum) on 16 vCPUs (Intel Xeon), summing to 1.7 h.", "r²SCAN+U relaxation in a fixed cell, with its SCF unconverged, 2 runs (110 atoms, 8 k-points, spin-polarised, cell with vacuum, 6 steps): 95 min to 3.3 h each on 32 vCPUs (Intel Xeon).", "r²SCAN+U relaxation in a fixed cell, 4 runs (spin-polarised): from 25 min (44 atoms, 24 k-points, 6 steps) to 2.0 h (88 atoms, 4 k-points, cell with vacuum, 13 steps) on 32 vCPUs, summing to 5.6 h.", "r²SCAN+U relaxation in a fixed cell, 6 runs (spin-polarised): from 5.9 min (22 atoms, 56 k-points, 5 steps) to 45 min (88 atoms, 8 k-points, cell with vacuum, 7 steps) on 16 vCPUs (Intel Xeon), summing to 2.1 h.", "r²SCAN+U single point, 2 runs (22 atoms, spin-polarised): 94 s (64 k-points) and 1.7 min (56 k-points) on 4 vCPUs (Intel Xeon).", "r²SCAN+U single point, 10 runs (spin-polarised): from 63 s (44 atoms, 24 k-points) to 11 min (88 atoms, 12 k-points, cell with vacuum) on 16 vCPUs (Intel Xeon), summing to 54 min.", "r²SCAN+U single point with band energies (88 atoms, 12 k-points, bands at 29 k-points, spin-polarised, cell with vacuum): 30 min on 32 vCPUs (Intel Xeon).", "r²SCAN+U single point with band energies (22 atoms, 32 k-points, bands at 1 k-point, spin-polarised): 32 s on 4 vCPUs (Intel Xeon).", "HSE06 single point with band energies (22 atoms, 32 k-points, bands at 1 k-point, spin-polarised): 2.9 min on 16 vCPUs (AMD EPYC).", "HSE06 single point (44 atoms, 6 k-points, spin-polarised, cell with vacuum): 94 min on 16 vCPUs (Intel Xeon).", "r²SCAN+U relaxation in a fixed cell, out of memory (110 atoms, 8 k-points, spin-polarised, cell with vacuum): 12 s on 32 vCPUs (Intel Xeon).", "Together these used 459 vCPU-hours.", "These runs were for 5 cuts of its faces together."]}}